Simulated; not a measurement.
{"formula": "Hf6PtSn2", "space_group": "P-62m", "property": "Bader charges", "method": {"name": "r²SCAN, with Bader's analysis of the density", "program": "our DFT code", "known_error": "In our tests on over 100 crystals, our DFT code's and VASP's mean charges of an element differed by 0.01 e in the median, and by about 0.3 e at most, in perchlorates, where our DFT code's match a calculation with all the electrons."}, "notes": ["Sites are numbered by element in the order of the structure's list, and are given only where an element's atoms differ by 0.05 e or more.", "A Bader charge is not an oxidation state: in a salt it's usually smaller, and in an alloy it also counts how the atoms share the space.", "Our own script averages the atoms' charges, and gives any maximum of the density on a bond between two like atoms of a non-metal or metalloid to those atoms.", "Electrons between the atoms, as in an electride, count as an atom's unless the density has a maximum there.", "The values leave out spin–orbit coupling."], "structure": {"cell": {"a": 7.927, "c": 3.517}, "sites": [["Hf", "3f", 0.3978, 0, 0], ["Hf", "3g", 0.7448, 0, 0.5], ["Pt", "1a", 0, 0, 0], ["Sn", "2d", "1/3", "2/3", 0.5]], "relaxed_in": "r²SCAN", "starting_structure": "a calculated one, made by putting other elements into a structure from the Materials Project or the Crystallography Open Database and relaxing it with the learned potential PET-OMat"}, "values": {"mean_charges_e": {"Hf": 1.02, "Pt": -2.67, "Sn": -1.73}, "charges_of_unlike_sites_e": {"Hf1": 0.92, "Hf2": 1.12}, "mean_basin_volumes_Å3": {"Hf": 17.8, "Pt": 27.1, "Sn": 28.7}}, "ground_state": {"method": "r²SCAN", "program": "our DFT code", "energy_above_hull_meV_per_atom": 0, "magnetic_order": "none"}, "run_times": {"this_property": ["Our DFT code, r²SCAN single point with Bader charges (9 atoms, 686 k-points): 66 s on 4 vCPUs (AMD EPYC)."]}}